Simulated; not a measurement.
{"step": "TaBr* → Ta* + Br*", "face": "TaSi₂(10-12)", "about": "Part of a network of reactions for the thermal atomic layer deposition of TaSi2 on itself. The slab was cut from the crystal at rev-vdW-DF2's lattice (a = 4.800, c = 6.586 Å), and is 7.6 Å thick, with its lowest 52% of atoms held and Si outermost. In rev-vdW-DF2 it had the lowest surface energy of 24 endings of 6 low-index faces that aren't polar, each in its smallest cell, at chemical potentials midway between those of the film's equilibria with its two neighbouring solids. In rev-vdW-DF2's tests of this slab with Cl, CO and an adatom, a finer k-mesh than the energies' moved an energy of adsorption by up to 0.009 eV (0.6%), a wider cell (where the site was the same) by 0.01 eV (0.7%), and more held layers by 0.06 eV (3.8%), where the percentages are of those energies' mean size.", "method": "Plane-wave PAW DFT in our DFT code. rev-vdW-DF2 made the structures and vibrations, from starts that learned potentials proposed, and r²SCAN+rVV10, optB88-vdW and RPBE are single points on those structures. optB88-vdW is close kin to rev-vdW-DF2, so their agreement shows little, and RPBE has no dispersion, so it binds large fragments too weakly. A star marks what is adsorbed. Each fragment is alone in its cell on a clean face, where a film that grows is crowded and rough. Energies are electronic, with no zero-point energy unless they say so. The slab is Ta27Si60, with its lowest 45 atoms held, in a cell of 1.53 nm² by 25 Å, with a dipole correction. Its k-mesh is 2×2 shifted for structures and 3×3 shifted for energies, which are extrapolated from a Gaussian smearing of 0.2 eV. Each energy had a search for lower electronic states. rev-vdW-DF2's also tested for a magnet, and the other methods have spin only where it found one. Wavenumbers are with the slab held still, so by the reduced mass the stretch of a bond to one of its atoms is too low, by up to about half where that atom is much the lighter. Reactants and products are each at their lowest found, and apart, from runs that aren't among those timed here. Atoms count as bonded within 1.22 times the sum of their covalent radii plus 0.1 Å, and hollows of different stacking aren't told apart.", "search": "The learned potential PET-MAD began 18 scans and 40 guesses with the bonds half made, and refined the lowest, which it also tried at 24 other places. Another learned potential climbed from 32 copies of the lowest tops. DFT tried 1 of the lowest paths, and a lower one may exist. Moves between sites and conformers are taken to be faster than the step. One calculator jumped between all these structures, which is the likely cause of any warning on its trajectory's energy.", "known_errors": ["Against 15 barriers of small molecules on Ru, Rh, Ir and NiAl, derived from measurements (three are those of functionals that match molecular beams, one of them RPBE), the mean absolute error was 0.41 eV (46% of the mean size) in rev-vdW-DF2, 0.50 (55%) in r²SCAN+rVV10, 0.35 (39%) in optB88-vdW and 0.16 (18%) in RPBE. On average rev-vdW-DF2 put the 7 from the gas 0.56 eV (77%) too low, the 5 splittings on the surface 0.29 eV (31%) too low and the 3 recombinations 0.28 eV (22%) too high. In rev-vdW-DF2, 29 differences between them of over 0.2 eV (0.87 on average) were 58% off, and 86% had the right sign. So rev-vdW-DF2 missed our pass mark (0.2 eV and 25%, with differences under 50% off and 85% right in sign). RPBE met it. Trends between faces are barely tested. No measured case had a halogen, a precursor or a large ligand, or was on Mo or a silicide.", "In all 26 whole reactions that were checked against tabulated enthalpies (of metal halides, carbonyls and RuO₄), all four methods put the way from the gaseous precursor to the film too far uphill, by a mean 1.6 to 1.9 eV a molecule (47% to 57% of the mean size). Their spread doesn't show this error, and how it's shared among the steps is unknown.", "A random 162 steps were searched again on PET-MAD alone, about three times as hard and from another seed. In rev-vdW-DF2 its top was over 0.1 eV lower (about 14% of a typical barrier) in 24, and that much higher in 11. Only 10 of the lower ones were converged saddles that lead to the products, and those were at most 0.5 eV lower.", "As a test of the program alone, VASP made r²SCAN+rVV10 single points on the same structures for 1099 steps of smaller fragments without spin. Its barriers differed from our DFT code's by a mean 0.004 eV (0.6% of their mean size), and by at most 0.03."], "outcome": "The top is a saddle that was converged on DFT's forces, with a negative curvature along its mode. DFT relaxations from its two sides gave the structures before and after it. Those could stop at 0.05 eV/Å, so either may be a shelf and no true minimum.", "top_above_the_reactants_eV": {"rev-vdW-DF2": 1.41, "r²SCAN+rVV10": 1.53, "optB88-vdW": 1.43, "RPBE": 1.61, "range": "0.20 eV, 13% of their mean size (0.12 eV without RPBE)"}, "reaction_energy_eV": {"rev-vdW-DF2": 1.18, "r²SCAN+rVV10": 1.25, "optB88-vdW": 1.23, "RPBE": 1.39, "range": "0.21 eV, 17% of their mean size (0.07 eV without RPBE)", "signs": "agree"}, "rates": {"about": "By transition-state theory, at kT/h over the highest in free energy of the top and the two sides, with no tunnelling, diffusion or count of equivalent paths. Where two fragments meet, a constant is per site, and is to be multiplied by both coverages. The adsorbate's atoms vibrate harmonically on a rigid slab, with imaginary modes and those under 50 cm⁻¹ raised to that, which understates the entropy of what is loosely bound.", "°C": [200, 300, 400], "forward": {"rev-vdW-DF2_zero_point_change_to_the_top_eV": -0.01, "rev-vdW-DF2_prefactor_over_the_top_at_300_°C_per_s": "2.0e+12", "log10_rate_constant_per_s": {"rev-vdW-DF2": [-2.7, 0.0, 1.8], "r²SCAN+rVV10": [-3.9, -1.1, 0.9], "optB88-vdW": [-2.9, -0.2, 1.7], "RPBE": [-4.8, -1.8, 0.3], "range": [2.1, 1.8, 1.5], "range_without_RPBE": [1.2, 1.1, 0.9]}}, "backward": {"rev-vdW-DF2_zero_point_change_to_the_top_eV": -0.01, "rev-vdW-DF2_prefactor_over_the_top_at_300_°C_per_s": "3.5e+12", "log10_rate_constant_per_s": {"rev-vdW-DF2": [10.2, 10.6, 10.9], "r²SCAN+rVV10": [9.6, 10.1, 10.5], "optB88-vdW": [10.4, 10.8, 11.1], "RPBE": [10.2, 10.6, 10.9], "range": [0.8, 0.7, 0.6], "range_without_RPBE": [0.8, 0.7, 0.6]}}}, "in_rev-vdW-DF2": {"apart": {"TaBr*": "Ta to 5 Si and 2 Ta", "Ta*": "Ta to 5 Si and 2 Ta", "Br*": "Br to 1 Si and 1 Ta"}, "along_the_path": {"before": {"eV_against_the_top_on_the_structures_mesh": -1.39, "parting_Ta1–Br2_Å": 2.45, "bonded": "Ta to 5 Si and 2 Ta"}, "top": {"eV_against_the_top_on_the_structures_mesh": 0.0, "parting_Ta1–Br2_Å": 3.52, "bonded": "Ta to 5 Si and 2 Ta; Br to 1 Si and 1 Ta"}, "after": {"eV_against_the_top_on_the_structures_mesh": -0.12, "parting_Ta1–Br2_Å": 4.17, "bonded": "Ta to 5 Si and 2 Ta; Br to 1 Si and 1 Ta"}}, "at_the_top": {"bonds_to_the_slab_Å": {"Ta1–Si(s)": [2.47, 2.54, 2.64, 2.65, 2.67], "Ta1–Ta(s)": [2.96, 3.24], "Br2–Ta(s)": [2.74], "Br2–Si(s)": [2.75]}, "bader_charge_e": 0.14, "bader_charges_e": {"Ta1": 0.68, "Br2": -0.54}, "work_function_eV": {"clean": 4.94, "with_it": 4.67}, "d_band_centre_of_the_bonded_atoms_when_clean_eV": 0.62, "largest_move_of_a_slab_atom_Å": 0.35, "wavenumbers_cm-1": "80i 52 89 130 137 156", "structure_Å": "Ta1 0.00 0.00 0.79; Br2 -3.19 -0.99 1.89; Si(s) -0.08 0.18 -1.68; Ta(s) -2.43 -0.72 -0.73; Ta(s) 0.72 2.75 -0.78; Si(s) 1.76 -1.35 -0.67; Si(s) -0.52 -2.48 0.03; Si(s) 2.39 0.94 0.05; Si(s) -1.65 1.80 0.09; Si(s) -4.79 -2.01 -0.10"}}, "run_times": ["a search for a fragment's poses with the learned potential PET-MAD (89 atoms): 300 s on 16 vCPUs (AMD EPYC).", "a search for a step's saddles with the learned potential PET-MAD (89 atoms): 1,209 s on 16 vCPUs (AMD EPYC).", "rev-vdW-DF2 search for a saddle and its ends in our DFT code, with the learned potential PET-MAD choosing the steps (89 atoms): 840 s on 16 vCPUs (AMD EPYC).", "rev-vdW-DF2 relaxation of a slab in our DFT code (87 atoms): 36 s on 16 vCPUs (AMD EPYC).", "rev-vdW-DF2 single point on a slab in our DFT code, with a search for lower electronic states, 3 runs (87 to 89 atoms): 24 to 645 s each on 16 vCPUs (AMD EPYC, Intel Xeon).", "r²SCAN+rVV10 single point on a slab in our DFT code, with a search for lower electronic states, 2 runs (87 to 89 atoms): 135 to 301 s each on 16 vCPUs (AMD EPYC).", "optB88-vdW single point on a slab in our DFT code, with a search for lower electronic states, 2 runs (87 to 89 atoms): 43 to 119 s each on 16 vCPUs (AMD EPYC).", "RPBE single point on a slab in our DFT code, with a search for lower electronic states, 2 runs (87 to 89 atoms): 48 to 75 s each on 16 vCPUs (AMD EPYC).", "searches for saddles and their ends with a learned potential, and not DFT (89 atoms): 18 s on one shared H100.", "rev-vdW-DF2 force constants of an adsorbate by finite differences in our DFT code (89 atoms): 334 s on 16 vCPUs (AMD EPYC)."]}